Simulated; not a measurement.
{"formula": "K3OsBr2F6", "space_group": "C2/m", "property": "Mössbauer parameters", "of": {"nucleus": "189Os"}, "method": {"name": "r²SCAN", "program": "dft", "known_error": "These runs use the DFT code's usual PAW data, as the ground state did."}, "notes": ["The parameters are for atoms at rest. Velocities are for the γ ray of 36.2 keV. The coupling is eQVzz, for the ground level's tabulated quadrupole moment Q of +860 mb (Stone, IAEA, INDC(NDS)-0833, 2021).", "The hyperfine field rests on the calculated magnetic order, leaves out its orbital and dipolar parts, which can be as large, and isn't given as a value. It has hardly been tested at this nucleus, and may be several times off.", "The isomer shift is against a source of ¹⁸⁹Ir, from the density at the nucleus by a straight line that is fitted to the measured shifts of 5 sites. So few sites, none of them in an alloy, make the known error itself unsure, and three of them are complex ions, which we calculated in salts of our own choice. We haven't compared this nucleus's calculated couplings with measured ones.", "Spin–orbit coupling is left out, which can move the gradients at and beside Os. In our tests it moved some heavy elements' by next to nothing, and Bi's in Bi₂Se₃ by over half.", "The gradients are those of the magnetic state, whose order, uneven filling of the orbitals or slight distortion can give a site a gradient or an asymmetry that the structure's symmetry forbids.", "The gradient at Os depends on how its open d shell is filled, which spin–orbit coupling, left out here, can change. In our tests on four salts of Fe with nearly degenerate d orbitals, the splittings were mostly 1.6 to 3 times too large.", "Where the asymmetry is near 1, the signs and Vzz's axis say little.", "The remaining notes are on the crystal's structure and ground state.", "With spin–orbit coupling a gap in r²SCAN is usually too narrow, so it needn't be nearer the real one than the gap without.", "The magnetic orders were compared without spin–orbit coupling, which is strong on Os, and can change which is lowest.", "r²SCAN can choose the wrong magnetic order, or give one to a crystal that really has none."], "caution": "The crystal's structure or ground state is in some doubt; see the notes after the results.", "values": {"sites": {"Os": {"isomer_shift_mm_per_s": 0.23, "quadrupole_coupling_mm_per_s": -4.51, "Vzz_1e21_V_per_m2": -6.34, "asymmetry": 0.95, "Vzz_axis": "along b", "contact_hyperfine_field_T": null}}}, "structure": {"cell": {"a": 15.788, "b": 7.657, "c": 4.977, "beta": 93.73}, "sites": [["K", "2a", 0, 0, 0], ["K", "4f", 0.25, 0.25, 0.5], ["Os", "2d", 0, 0.5, 0.5], ["Br", "4i", 0.1973, 0, 0.9955], ["F", "4i", 0.3857, 0, 0.5983], ["F", "8j", 0.0296, 0.3204, 0.7482]], "relaxed_in": "r²SCAN", "starting_structure": "a calculated one from the Alexandria database"}, "ground_state": {"method": "r²SCAN", "program": "dft", "energy_above_hull_meV_per_atom": 63, "magnetic_order": "antiferromagnetic"}, "notes_on_the_results": {"notes": ["At Os the calculation gives a contact hyperfine field of size 130.2 T.", "By Löwdin's projections in the DFT code, Os's d orbitals hold 5.34 electrons, and dxy + dx²−y² − (dxz + dyz)/2 − dz² is +0.02, with z along the axis of Vzz. These counts move charge from anions to cations, so they compare only between sites with like neighbours, and to about 0.03 electron. A positive imbalance makes Vzz more positive, but uneven p orbitals, which aren't counted, often outweigh it.", "The remaining notes are on the crystal's structure and ground state.", "Without a U, the gap in r²SCAN of a compound with moments on an open d shell can be several times too narrow."]}, "run_times": {"this_property": ["r²SCAN single point with electric field gradients (24 atoms, 72 k-points, spin-polarised): 56 s on 16 vCPUs (Intel Xeon).", "r²SCAN single point (24 atoms, 72 k-points, spin-polarised): 69 s on 16 vCPUs (Intel Xeon).", "Together these used 33 vCPU-minutes."]}}